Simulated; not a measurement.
{"material": "amorphous Hf₅₈La₄₂ oxide", "family": "amorphous high-κ oxides", "design": {"base": "La", "second": "Hf", "second_percent": 58, "third": null, "third_percent": 0, "fourth": null, "fourth_percent": 0, "nitrogen": 0}, "nominal_atomic_percent": {"Hf": 20.79, "La": 15.05, "O": 64.16}, "method": "One cell of this glass, which learned potentials quenched from the melt and DFT then relaxed. One cell's values scatter about the glass's. Springs kept the hot anions from pairing. So fast a quench leaves more disorder than a real glass has, and the composition may really crystallise or unmix. VASP then calculated the cells in r²SCAN+rVV10 at one k-point, without spin. A cell counts as relaxed if no force is over 0.15 eV/Å. A learned potential proposes how the ions follow a strain or a field, and directions in which it slides are pinned. That can leave one cell's modulus a fifth too high. The moduli are Voigt's averages, an upper bound. Neighbours are counted within 1.32 times the cation's usual distance to its three nearest anions, and their means are over the cations. The mean bond length averages each kind of bond's median. The formation energy is from the elements' crystals and molecules, whose runs had their own cutoff and k-meshes, with no correction. The electrons' responses are plain r²SCAN's. The spectrum is of independent electrons on a finer mesh, with the empty bands raised by HSE06's shift. Tauc's line is fitted where α is 30,000 to 200,000 per cm, and no gap is given where it ends well below the cells' lowest transitions. The index is at 633 nm, from ε∞ in a finite field, with that spectrum's dispersion.", "check_against_measurements": {"summary": "Against measurements on dense films and bulk glasses of oxides and oxynitrides, this method's mean error, and its root-mean-square error in a change, were: density 1% low and 5% (45 cases); Young's modulus 18% low and 21% (29 cases); index 1% high and 3% (34 cases); dielectric constant κ 3% low and 37% (76 cases); Tauc gap 13% low and 23% (31 cases, and 1 with no value). Over amorphous materials of all sorts, they were 1% high and 2% for 50 bond lengths, and 1% high and 13% for 53 coordination numbers. No formation energy or thermal conductivity was compared.", "properties": {"density": {"bar": "met", "least_change_taken_as_resolved": "12%"}, "Young's modulus": {"bar": "missed, with an error in a change of 21% (23% among films), against a bar of 11% and 64% for predicting no change", "least_change_taken_as_resolved": "26%"}, "refractive index": {"bar": "missed, with an error in a change of 4.1% among films, against a bar of 3.5% and 19% for predicting no change", "least_change_taken_as_resolved": "7%"}, "dielectric constant κ": {"bar": "missed, with an error in a change of 37% (45% among films), against a bar of 15% and 90% for predicting no change", "least_change_taken_as_resolved": "57%"}, "Tauc gap": {"bar": "missed, with an error in a change of 23%, against a bar of 9% and 39% for predicting no change", "least_change_taken_as_resolved": "26%"}, "mean bond length": {"bar": "missed, with an error in a change of 2.7% among films, against a bar of 2% and 22% for predicting no change", "least_change_taken_as_resolved": "4%"}, "mean coordination number": {"bar": "missed, with an error in a change of 13% (15% among films), against a bar of 10% and 69% for predicting no change", "least_change_taken_as_resolved": "17%"}}}, "known_limit": "In the comparison with measurements, five of nine films with much La or Zr had a calculated κ of 1.6 to 1.8 times the measured one, though two of LaLuO₃ had a third too little. So a rise in κ that comes from adding either may not be real.", "atoms_in_the_cell": {"Hf": 21, "La": 16, "O": 66}, "density_g_per_cm3": 8.047, "youngs_modulus_gpa": 102.506, "mean_coordination": 6.784, "mean_bond_length_angstrom": 2.302, "formation_energy_ev_per_atom": -3.75, "static_dielectric_constant": 24.614, "refractive_index": 2.081, "tauc_gap_ev": 5.069, "bulk_modulus_gpa": 84.012, "shear_modulus_gpa": 39.527, "electronic_dielectric_constant": 4.205, "hse06_gap_between_levels_at_gamma_ev": 4.934, "failures": [], "structure_from_the_learned_potential": {"cubic_cell_side_angstrom": 11.339, "positions_angstrom": {"Hf": [[7.362, 2.206, 4.46], [3.06, 0.341, 0.44], [7.638, 8.365, 0.685], [7.283, 7.249, 8.26], [6.373, 10.704, 2.549], [3.681, 2.056, 9.057], [11.3, 3.769, 8.125], [1.684, 8.757, 5.192], [5.811, 10.201, 8.965], [4.072, 7.8, 7.339], [6.21, 1.573, 0.214], [1.476, 0.126, 3.362], [2.474, 5.662, 1.367], [10.435, 11.272, 5.302], [1.097, 2.815, 0.604], [1.73, 8.767, 1.272], [9.374, 2.941, 10.664], [2.02, 9.302, 9.174], [2.735, 5.291, 9.315], [0.353, 0.81, 9.352], [9.566, 9.758, 9.145]], "La": [[7.826, 5.131, 2.253], [6.349, 4.862, 10.422], [11.054, 6.929, 7.017], [5.121, 7.394, 3.482], [7.826, 9.375, 5.877], [8.125, 5.205, 5.642], [10.324, 7.814, 3.277], [9.712, 11.327, 1.17], [11.122, 3.899, 3.947], [4.903, 4.062, 6.569], [10.543, 6.722, 10.884], [4.69, 7.924, 11.142], [1.985, 1.823, 6.244], [4.052, 2.958, 3.148], [8.324, 1.453, 7.78], [4.685, 11.031, 5.71]], "O": [[3.245, 7.623, 1.628], [0.899, 8.519, 10.788], [3.102, 3.516, 5.157], [0.696, 7.092, 4.93], [8.656, 7.174, 6.702], [8.799, 4.65, 0.027], [9.394, 3.63, 8.737], [1.158, 10.714, 5.457], [3.105, 0.761, 4.408], [3.95, 9.838, 8.016], [0.292, 1.666, 4.622], [2.626, 10.477, 1.976], [8.555, 0.644, 5.103], [10.763, 4.533, 6.341], [0.067, 2.782, 10.058], [11.185, 1.756, 7.538], [6.759, 5.351, 7.982], [1.402, 4.098, 2.208], [1.112, 9.165, 3.232], [6.086, 9.738, 4.316], [7.491, 2.317, 10.146], [6.391, 6.617, 1.076], [9.093, 7.11, 1.396], [9.329, 9.334, 11.118], [7.104, 6.542, 4.023], [0.632, 5.609, 8.779], [0.739, 6.936, 1.583], [3.143, 9.841, 10.861], [3.892, 5.273, 2.694], [10.076, 7.867, 8.904], [0.22, 10.197, 8.864], [2.278, 0.54, 8.792], [6.028, 3.792, 4.282], [2.927, 7.463, 9.288], [6.441, 11.227, 7.316], [6.519, 9.8, 10.8], [3.642, 8.511, 5.31], [5.948, 7.78, 6.54], [5.717, 8.976, 1.778], [4.277, 1.81, 7.138], [4.488, 3.924, 9.137], [7.54, 0.875, 1.504], [5.048, 0.734, 9.916], [9.648, 0.579, 9.902], [7.664, 7.066, 10.217], [2.092, 3.407, 8.294], [3.576, 5.859, 7.404], [7.338, 2.904, 6.335], [5.878, 0.975, 3.881], [9.54, 10.816, 7.221], [10.776, 11.142, 3.173], [8.174, 9.718, 2.23], [3.87, 5.687, 11.045], [1.713, 8.445, 7.233], [2.064, 1.589, 2.019], [0.926, 0.496, 11.309], [5.465, 8.059, 8.933], [5.919, 3.346, 0.928], [2.974, 2.266, 11.023], [4.885, 0.492, 1.364], [10.061, 9.291, 5.103], [7.693, 9.339, 8.399], [10.441, 2.456, 1.06], [1.546, 4.716, 11.08], [9.704, 5.718, 3.867], [8.778, 3.293, 3.654]]}}, "structure_relaxed_by_dft": {"cubic_cell_side_angstrom": 11.319, "positions_angstrom": {"Hf": [[7.365, 2.203, 4.46], [3.069, 0.351, 0.404], [7.636, 8.349, 0.716], [7.273, 7.253, 8.268], [6.377, 10.686, 2.547], [3.649, 2.067, 9.038], [11.271, 3.758, 8.098], [1.685, 8.745, 5.176], [5.781, 10.203, 8.957], [4.063, 7.791, 7.312], [6.209, 1.523, 0.206], [1.487, 0.144, 3.345], [2.474, 5.665, 1.358], [10.453, 11.261, 5.333], [1.075, 2.815, 0.59], [1.75, 8.768, 1.245], [9.336, 2.901, 10.616], [2.03, 9.308, 9.13], [2.72, 5.299, 9.275], [0.327, 0.789, 9.328], [9.518, 9.724, 9.162]], "La": [[7.849, 5.106, 2.256], [6.33, 4.828, 10.414], [11.024, 6.948, 6.999], [5.147, 7.352, 3.448], [7.833, 9.348, 5.867], [8.149, 5.19, 5.649], [10.318, 7.826, 3.251], [9.725, 11.302, 1.188], [11.16, 3.933, 3.96], [4.906, 4.054, 6.556], [10.597, 6.66, 10.874], [4.712, 7.888, 11.108], [1.995, 1.827, 6.218], [4.068, 2.936, 3.118], [8.305, 1.437, 7.746], [4.676, 10.993, 5.691]], "O": [[3.258, 7.615, 1.603], [0.922, 8.468, 10.743], [3.091, 3.52, 5.143], [0.717, 7.063, 4.924], [8.639, 7.169, 6.69], [8.748, 4.618, 11.309], [9.365, 3.597, 8.7], [1.186, 10.714, 5.471], [3.121, 0.764, 4.371], [3.919, 9.836, 7.979], [0.301, 1.676, 4.585], [2.609, 10.48, 1.937], [8.556, 0.653, 5.138], [10.717, 4.549, 6.331], [0.058, 2.767, 10.016], [11.155, 1.732, 7.489], [6.745, 5.355, 8.004], [1.414, 4.089, 2.192], [1.149, 9.155, 3.224], [6.086, 9.716, 4.304], [7.438, 2.291, 10.088], [6.357, 6.601, 1.182], [9.088, 7.079, 1.369], [9.328, 9.318, 11.137], [7.132, 6.531, 4.034], [0.619, 5.604, 8.738], [0.741, 6.942, 1.586], [3.142, 9.805, 10.842], [3.88, 5.274, 2.689], [9.914, 7.788, 8.922], [0.193, 10.14, 8.882], [2.256, 0.515, 8.805], [6.036, 3.791, 4.255], [2.94, 7.452, 9.251], [6.405, 11.224, 7.314], [6.545, 9.873, 10.786], [3.645, 8.501, 5.29], [5.95, 7.76, 6.539], [5.714, 8.984, 1.744], [4.264, 1.813, 7.127], [4.465, 3.915, 9.113], [7.555, 0.855, 1.498], [4.949, 0.719, 9.949], [9.605, 0.58, 9.893], [7.466, 7.092, 10.263], [2.067, 3.392, 8.277], [3.573, 5.843, 7.384], [7.316, 2.913, 6.33], [5.889, 0.974, 3.873], [9.537, 10.767, 7.232], [10.767, 11.09, 3.196], [8.187, 9.68, 2.275], [3.847, 5.668, 11.01], [1.705, 8.429, 7.215], [2.059, 1.595, 1.993], [0.896, 0.497, 11.291], [5.444, 8.1, 8.896], [5.912, 3.293, 0.936], [2.916, 2.288, 10.984], [4.865, 0.51, 1.388], [10.097, 9.264, 5.135], [7.663, 9.341, 8.387], [10.401, 2.451, 1.04], [1.479, 4.757, 11.047], [9.724, 5.72, 3.83], [8.803, 3.292, 3.69]]}}, "run_times": ["melt and quench on the learned potential PET-MAD-S 1.6 (with VASP's single points, to correct its pressure), 6 runs (98 to 103 atoms): 3,716 to 6,586 s each on 4 vCPUs (AMD EPYC, Intel Xeon).", "r²SCAN+rVV10 relaxation in VASP, 6 runs (98 to 103 atoms): 702 to 4,659 s each on 16 vCPUs (AMD EPYC, Intel Xeon).", "r²SCAN response to a field in VASP, 4 runs (98 to 103 atoms): 1,738 to 3,389 s each on 16 vCPUs (AMD EPYC, Intel Xeon).", "r²SCAN+rVV10 force constants in VASP, 4 runs (98 to 103 atoms): 907 to 2,552 s each on 16 vCPUs (AMD EPYC).", "r²SCAN+rVV10 elastic constants in VASP, 6 runs (98 to 103 atoms): 1,480 to 4,938 s each on 16 vCPUs (AMD EPYC, Intel Xeon).", "HSE06 levels in VASP, 4 runs (98 to 103 atoms): 371 to 561 s each on 16 vCPUs (AMD EPYC, Intel Xeon).", "r²SCAN optical spectrum in VASP, 4 runs (98 to 103 atoms): 807 to 1,834 s each on 16 vCPUs (AMD EPYC)."]}